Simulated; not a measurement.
{"formula": "Ba3Pd3Cu", "space_group": "C2/m", "property": "electric field gradients and quadrupole couplings", "method": {"name": "r²SCAN", "program": "our DFT code", "known_error": "In our tests on 74 crystals, 83 quadrupole couplings of various elements lay typically 10% from the measured ones, and within 25% four times in five, though small ones can be far off."}, "notes": ["The gradients are for atoms at rest. Vzz is the tensor's principal value of largest size. A coupling is the size of eQVzz/h, for the isotope's tabulated quadrupole moment Q (Stone, IAEA, INDC(NDS)-0833, 2021). A site's number counts its element's sites in the structure's order."], "caution": "Some of these results are doubtful; see the notes after them.", "values": {"sites": {"Ba1": {"Vzz_1e21_V_per_m2": 6.77, "asymmetry": 0.22, "isotope": "137Ba", "quadrupole_coupling_size_MHz": 38.7, "highest_NQR_line_MHz": 19.5}, "Ba2": {"Vzz_1e21_V_per_m2": -3.81, "asymmetry": 0.3, "isotope": "137Ba", "quadrupole_coupling_size_MHz": 21.7, "highest_NQR_line_MHz": 11.0}, "Ba3": {"Vzz_1e21_V_per_m2": 3.33, "asymmetry": 0.54, "isotope": "137Ba", "quadrupole_coupling_size_MHz": 19.0, "highest_NQR_line_MHz": 9.94}, "Pd1": {"Vzz_1e21_V_per_m2": 9.14, "asymmetry": 0.39, "isotope": "105Pd", "quadrupole_coupling_size_MHz": 146, "highest_NQR_line_MHz": 42.6}, "Pd2": {"Vzz_1e21_V_per_m2": 7.43, "asymmetry": 0.56, "isotope": "105Pd", "quadrupole_coupling_size_MHz": 118, "highest_NQR_line_MHz": 33.7}, "Pd3": {"Vzz_1e21_V_per_m2": 7.15, "asymmetry": 0.89, "isotope": "105Pd", "quadrupole_coupling_size_MHz": 114, "highest_NQR_line_MHz": 30.7}, "Cu": {"Vzz_1e21_V_per_m2": 4.1, "asymmetry": 0.22, "Vzz_axis": "at 88° to its shortest bond (to Pd)", "isotope": "63Cu", "quadrupole_coupling_size_MHz": 21.8, "highest_NQR_line_MHz": 11.0}}}, "structure": {"cell": {"a": 11.801, "b": 4.446, "c": 15.925, "beta": 109.67}, "sites": [["Ba", "4i", 0.0231, 0, 0.3907], ["Ba", "4i", 0.1012, 0, 0.9226], ["Ba", "4i", 0.2413, 0, 0.2328], ["Pd", "4i", 0.2969, 0, 0.4617], ["Pd", "4i", 0.3941, 0, 0.922], ["Pd", "4i", 0.4567, 0, 0.7634], ["Cu", "4i", 0.2705, 0, 0.6163]], "relaxed_in": "r²SCAN", "starting_structure": "a calculated one from the Alexandria database"}, "ground_state": {"method": "r²SCAN", "program": "our DFT code", "energy_above_hull_meV_per_atom": 50, "magnetic_order": "none"}, "notes_on_the_results": {"notes": ["By Löwdin's projections, Cu's d orbitals hold 9.78 electrons, and dxy + dx²−y² − (dxz + dyz)/2 − dz² is 0.00, with z along the axis of Vzz. These counts move charge from anions to cations, so they compare only between sites with like neighbours, and to about 0.03 electron. A positive imbalance makes Vzz more positive, but uneven p orbitals, which aren't counted, often outweigh it.", "The gradient at Pd1, Pd2 and Pd3 is what is left of large parts that cancel. In our repeats of gradients over 0.3 × 10²¹ V/m² that passed our other checks, our DFT code's and VASP's sizes differed by over a quarter at 3 of 36 sites of Pd and 12 of 55 of Pt.", "At Ba1, Ba2, Ba3, Pd1, Pd2 and Pd3, a coarser mesh of k-points may change the gradient by up to a quarter, or by 0.04 × 10²¹ V/m² where it is small.", "Where the asymmetry is near 1, Vzz's sign and axis say little."]}, "run_times": {"this_property": ["Our DFT code, r²SCAN single point with electric field gradients, 2 runs (14 atoms): 45 s (288 k-points) and 98 s (540 k-points) on 16 vCPUs (Intel Xeon).", "Our DFT code, r²SCAN single point (14 atoms, 288 k-points): 46 s on 16 vCPUs (Intel Xeon).", "Together these used 50 vCPU-minutes."]}}